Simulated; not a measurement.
{"formula": "Mg3HgSe4", "space_group": "P-43m", "property": "point defect", "of": {"defect": "Hg on Mg's site"}, "method": {"name": "DD-RSH-CAM supercell at one k-point, with the atoms held where r²SCAN+rVV10 left them after a search in PBEsol, and corrected for its size", "program": "VASP 6.6.1, with our DFT code for the band gap and the permittivities, and pydefect 0.10.1 for the correction"}, "notes": ["Charges from +2 to −2 were calculated, in a supercell of 48 atoms whose images lie 10.4 Å apart. There, at one mean-value k-point, away from Γ, VASP relaxed 14 defect structures with PBEsol, and then, with r²SCAN+rVV10, the best at each charge that the defect held. A relaxation stops, often at its first step in the second functional, once it is predicted to gain under 4 meV more in the first or 8 meV in the second, and that gain is counted. One that runs out of steps may have up to 50 meV left. The size correction (after Kumagai and Oba) uses a static permittivity of 9.2.", "VASP then ran DD-RSH-CAM on four of the defect's structures and on the perfect cell, with the atoms held. Those are the states that were stable in r²SCAN or might become so, and the hybrid hasn't tested any other charge. The valence-band top is the perfect cell's highest level, moved by r²SCAN's step from its k-point to the true top, and the gap of 3.0 eV is DD-RSH-CAM's by our DFT code. These values leave out spin–orbit coupling, which narrows the ground state's gap by 0.12 eV. DD-RSH-CAM's share of exact exchange falls from 100% at short range to 19% at long range, which is the inverse of the crystal's electronic permittivity, and is half way between at 0.4 Å.", "An electron that might trap itself beside it wasn't sought. This Hg has no valence electron left to give once the defect's charge is 0, so at +2 the further holes are on the host's atoms. Only the nearest neighbours are listed, so longer bonds may be left out.", "The remaining notes are on the crystal's structure and ground state.", "The gap in r²SCAN+rVV10 is typically 20 to 30% too narrow, by our tests.", "With spin–orbit coupling a gap in r²SCAN+rVV10 is usually too narrow, so it needn't be nearer the real one than the gap without."], "caution": "Some of these results are doubtful; see the notes after them.", "structure": {"cell": {"a": 5.979}, "sites": [["Mg", "3c", 0, 0.5, 0.5], ["Hg", "1a", 0, 0, 0], ["Se", "4e", 0.2575, 0.2575, 0.2575]], "relaxed_in": "r²SCAN+rVV10", "starting_structure": "a calculated one, made by putting other elements into a structure from the Materials Project or the Crystallography Open Database and relaxing it with the learned potential PET-OMat"}, "values": {"host_band_gap_eV": 3.04, "stable_charges": [2, 0], "transition_levels": [{"charges": "+2/0", "above_valence_band_eV": 0.56, "below_conduction_band_eV": 2.48}]}, "ground_state": {"method": "r²SCAN+rVV10", "program": "our DFT code", "energy_above_hull_meV_per_atom": 31, "magnetic_order": "none"}, "notes_on_the_results": {"notes": ["As the Fermi level rises through the gap, the defect's charge goes from +2 to 0. (+2/0) lies 0.56 eV above the valence-band top and 2.48 eV below the conduction-band bottom. It takes more than one electron at once (negative U), and there the charge +1 lies 0.39 eV higher. No negative state was found to be stable in the gap.", "Counting from the valence-band top, the study from r²SCAN+rVV10's energies, in HSE06's gap of 2.3 eV, has (+2/0) at 0.13 eV. That puts (+2/0) 2.20 eV below HSE06's conduction-band bottom.", "At a charge of 0, it has 4 Se at 2.68 Å, where Mg had 4 Se at 2.56 Å. At a charge of +2, it has 4 Se at 2.50 to 3.05 Å, where Mg had 4 Se at 2.56 Å, and lies 1.1 Å off the site, and 2 Se atoms have moved 0.8 to 0.9 Å off their sites, and two Se have formed a bond of 2.44 Å.", "Another form of this crystal is 1 meV per atom lower, so this one may be unstable to a distortion that this supercell can't hold."], "on_the_method": {"known_error": "This sort of defect wasn't checked systematically, but donors' levels deeper than 0.1 eV were 0.4 eV from measured ones on average, and anion vacancies' 0.2 eV."}}, "run_times": {"this_property": ["Our DFT code, r²SCAN DFPT permittivity and Born charges with their ground state (8 atoms, 5×5×5 k-mesh, further k-points of its own for the field's response): 42 s on 4 vCPUs (Intel Xeon 6975P-C).", "Our DFT code, RPA@r²SCAN dielectric matrix at one q-point with its ground state (8 atoms, 4 k-points, 892 empty bands, 150 eV screening cutoff): 13 s on 16 vCPUs (Intel Xeon).", "Our DFT code, DD-RSH-CAM single point (8 atoms, 54 k-points): 23 s on 16 vCPUs (Intel Xeon).", "Our DFT code, r²SCAN single point, 2 runs (8 atoms): 7 s (54 k-points) and 8 s (256 k-points) on 4 vCPUs.", "Our DFT code, r²SCAN single point with band energies, 2 runs (8 atoms, 54 k-points): 6 s (bands at 2 k-points) and 9 s (bands at 19 k-points) on 4 vCPUs.", "Our DFT code, HSE06 single point (8 atoms, 54 k-points): 16 s on 16 vCPUs (AMD EPYC).", "Our DFT code, r²SCAN single point with band energies (8 atoms, 5×5×5 k-mesh, bands at 4 k-points): 8 s on 4 vCPUs (Intel Xeon 6975P-C).", "Our DFT code, r²SCAN DFPT Γ-point phonons, permittivity and Born charges with their ground state (8 atoms, 5×5×5 k-mesh, further k-points of its own for the field's response): 93 s on 4 vCPUs (Intel Xeon 6975P-C).", "pydefect, finite-size charge corrections, 20 runs: 2 to 4 s each on 4 vCPUs (AMD EPYC), summing to 58 s.", "Its runs, timed or not, include those on the perfect crystal, and the semilocal search for the defect's structures."]}}